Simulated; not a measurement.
{"property": "hyperfine couplings of a paramagnetic defect, as ESR and ENDOR would see them", "host": "4H-SiC", "formula": "SiC", "defect": "an interstitial Au", "symbol": "Au_i", "charge": 0, "spin_S": "1/2", "method": "Every coupling is calculated by DFT, and not measured, in the plane-wave PAW program VASP 6.6.1 (a patched build), with the tensors as in Szász, Hornos, Marsman and Gali (Phys. Rev. B 88, 075202). Each is under its method's name: the screened hybrid HSE06; DD-PBE0, an unscreened hybrid with a share of 1/ε∞ = 0.151 of exact exchange (with ε∞ from r²SCAN in our DFT code); the meta-GGA r²SCAN; or the GGA PBEsol. With less exact exchange a trapped carrier tends to spread further. The cell has 160 sites, on r²SCAN's lattice from our DFT code, with the Γ point alone, a cutoff of 400 eV and the PAW files Au, C and Si_GW. The starting structure and the spin came from an earlier search over sites, shapes and spins, in r²SCAN and HSE06 in our DFT code. HSE06 relaxed it at that spin, aiming at forces under 0.05 eV/Å. Each method was then made self-consistent at that one structure and spin, from HSE06's orbitals. To show the one k-point's error, which is probably smaller in the hybrids, PBEsol was also run on a 2×2×2 Monkhorst–Pack mesh. The contact term includes VASP's perturbative term for the core's polarisation at Au and C, which VASP finds with a GGA's potential in every method. It leaves out the frozen core's polarisation at Si. No quadrupole coupling is given for Au, as the field gradient there depends too much on the PAW file or on spin–orbit coupling. The calculation is scalar-relativistic, with no spin–orbit coupling, and so has no g shift and no orbital term. It has no vibrations either. Nuclear spins, moments and abundances are from EasySpin's table, after Stone (IAEA INDC(NDS)-0658 and 0650).", "lab_check": "For nuclei other than transition-metal guests' own, the method passed its check against 73 measured couplings of 45 centres: HSE06's median error in a coupling's size was 7%, with 65 within 30%. DD-PBE0's was 7%, r²SCAN's 10% and PBEsol's 19%. HSE06's median error in 16 measured quadrupole couplings' sizes was 8%, and 58 of 71 centres had the point group of their source's model. Signs weren't checked, and many of the measured values were read from abstracts or from others' tables. Another 8 measured centres have no finished calculation.", "known_error": "In tests in HSE06 on a few centres, the largest coupling of the atom with the most spin changed by up to 7% in a cell twice as large (5 centres, in SiC, AlN, Si₃N₄ and HfO₂), by up to 3% with a higher cutoff and finer grids (9 centres), and by under 1% when relaxed further (10). In the first two of those tests, weaker couplings changed by up to 11% and 6%. All of those were at the Γ point. For five more centres in smaller cells of InGaZnO₄, In₂O₃ and ZnO, three of them at a mean-value point, the higher cutoff and finer grids changed none by over 4%. In narrower gaps the spin reaches further, and the errors are larger: for Se⁺ in Si, in PBEsol, 512 sites on a mesh changed the nearest Si's coupling by about 20%, and a weaker one by over a factor of two. Each PAW file was tested on a few small radicals or free ions, against all-electron X2C in PySCF in the same functional, with the coupling's operator by our own code. Each isotope below has VASP's error in a for the worst test with s-like spin, and for the worst with pure p or d spin, whose a comes from polarisation alone, where there was such a test. Those errors are percentages of the all-electron HSE06 value, and a positive one lies on the side away from zero. With p or d spin, much of r²SCAN's and PBEsol's difference from HSE06 in a is this error in the core's treatment, so b and the atoms' spins compare the functionals more fairly. The field gradients weren't tested in that way. Quadrupole couplings of B, Zn, Ga, Ge and In may be somewhat off. Searching 47 defects again, with three times the random moves, found a state that was over 0.1 eV lower at 5 of their 154 stable charges (3%), all in oxides.", "definitions": "Couplings are for H = S·A·I, with the state's whole spin S, and include the sign of the isotope's magnetic moment. The isotropic part a is the contact term. The axial part b is half of the dipolar principal value of largest size, so an axial tensor has a + 2b along its axis and a − b across it. At g = 2, 28.0 MHz splits a line by 1 mT. Vzz is the electric field gradient's principal value of largest size, and η is |Vxx − Vyy|/|Vzz|. In the methods other than HSE06, b and Vzz are from the principal values whose axes lie nearest to HSE06's. An atom's spin is the net spin, in electrons, of all the space that is nearer to it than to any other atom, so a vacancy's is shared among its neighbours. The parts by angular momentum are those within its PAW sphere, which misses much of a diffuse orbital and can take in some of a neighbour's. Places are in Å from the defect's middle. They and the axes are in the Cartesian frame of the primitive cell below. A small v is a vacancy.", "notes": ["In the search this charge was never the lowest, at any Fermi level in the gap, so it would be seen only out of equilibrium, as after light or irradiation."], "structure_in_HSE06": {"in_words": "One Au lies between the sites, with 3 C at 1.98 to 2.41 Å and 4 Si at 2.15 to 2.58 Å. Of the host's other atoms, these have drawn together: Si–Si from 3.08 to 2.45 Å and Si–Si from 3.08 to 2.49 Å. Of the host's other atoms, these have drawn apart: C–Si from 1.88 to 3.36 Å.", "atoms_as_element_x_y_z_spin": ["Au 0.00 0.00 0.00 0.01", "C -0.95 1.73 -0.22 0.02", "C 1.14 -1.65 -0.15 0.07", "Si 1.89 0.37 0.97 0.36", "Si -2.22 0.62 0.59 0.00", "C -2.04 -1.27 -0.07 0.00", "Si -0.48 -2.31 0.59 0.01", "Si -0.56 1.50 -2.02 0.00"]}, "spin_on_all_atoms_by_element": {"HSE06": {"Au": 0.01, "C": 0.39, "Si": 0.61}, "DD-PBE0": {"Au": 0.01, "C": 0.39, "Si": 0.6}, "r²SCAN": {"Au": 0.01, "C": 0.39, "Si": 0.6}, "PBEsol": {"Au": 0.01, "C": 0.4, "Si": 0.59}, "PBEsol on the mesh": {"Au": 0.01, "C": 0.41, "Si": 0.58}}, "isotopes": {"¹⁹⁷Au": {"I": "3/2", "γ/2π_MHz/T": 0.741, "Q_barn": 0.547, "natural_abundance_percent": 100.0, "tests_on_radicals": {"with pure d spin": {"all_electron_a_in_HSE06_MHz": -179, "VASP's_error_percent": {"HSE06": -9, "PBEsol": 14}}, "with s-like spin": {"all_electron_a_in_HSE06_MHz": 2786, "VASP's_error_percent": {"HSE06": 5, "r²SCAN": 8, "PBEsol": 12}}, "VASP's_error_in_b_in_HSE06_percent": 25}}, "²⁹Si": {"I": "1/2", "γ/2π_MHz/T": -8.465, "natural_abundance_percent": 4.6832, "tests_on_radicals": {"with s-like spin": {"all_electron_a_in_HSE06_MHz": -416, "VASP's_error_percent": {"HSE06": 1, "r²SCAN": -5, "PBEsol": 2}}, "with pure p spin": {"all_electron_a_in_HSE06_MHz": -145, "VASP's_error_percent": {"HSE06": 3, "r²SCAN": -15, "PBEsol": 8}}, "VASP's_error_in_b_in_HSE06_percent": -1}}, "¹³C": {"I": "1/2", "γ/2π_MHz/T": 10.708, "natural_abundance_percent": 1.07, "tests_on_radicals": {"with s-like spin": {"all_electron_a_in_HSE06_MHz": 288, "VASP's_error_percent": {"HSE06": 1, "r²SCAN": 9, "PBEsol": 5}}, "with pure p spin": {"all_electron_a_in_HSE06_MHz": 83.2, "VASP's_error_percent": {"HSE06": 5, "r²SCAN": 40, "PBEsol": 19}}, "VASP's_error_in_b_in_HSE06_percent": 3}}}, "about_the_shells": "No symmetry was imposed on the runs. The approximate point group has those of the crystal's operations that keep the nearby atoms within 0.07 Å (0.2 Å in a flexible network, if its bonds match), and the main spins and their couplings within 15%, in HSE06 or on a mesh if one was run. Spins and tensors are averaged over it, since the supercell and its k-point often have less symmetry than the defect. Where they split like nuclei by more than that, the group found is too low. A shell is the nuclei of one element that lie about as far from the defect's middle and whose principal values match within about 5% of the largest, by symmetry or by chance. Its values are their mean, and its place, neighbours and axis are those of one of them. Only the defect's own atoms, those with the most spin and the most strongly coupled are given, and none that lies nearly as close to the defect's image in the next cell. The values are for one frozen structure, whose spin can be gathered on fewer atoms than ESR finds. A real centre that hops or tunnels between like distortions shows their average, and one on another of the host's sites may differ.", "approximate_point_group": "C1", "shells": [{"nucleus": "¹⁹⁷Au", "count": 1, "role": "the defect's own", "place_Å": "0.00 0.00 0.00", "from_the_nearest_atom_with_the_most_spin_Å": 2.15, "neighbours": "3 C at 1.98 to 2.41 Å and 4 Si at 2.15 to 2.58 Å", "spin_on_each_atom": {"HSE06": 0.005, "DD-PBE0": 0.006, "r²SCAN": 0.005, "PBEsol": 0.007, "PBEsol on the mesh": 0.005}, "spin_in_its_sphere_in_HSE06": {"p": 0.006}, "isotropic_a_MHz": {"PBEsol": -0.64, "PBEsol on the mesh": -4.37}, "core's_part_of_a_in_HSE06_MHz": 0.14, "axial_b_MHz": {"HSE06": 1.67, "DD-PBE0": 1.68, "r²SCAN": 1.53, "PBEsol": 1.71, "PBEsol on the mesh": 1.61}, "principal_values_in_HSE06_MHz": [4.37, -0.92, -0.37], "axis_of_b_in_HSE06": "0.71 -0.54 0.45"}, {"nucleus": "²⁹Si", "count": 1, "role": "the one with the most spin in HSE06", "place_Å": "1.89 0.37 0.97", "neighbours": "2 C at 1.79 to 1.83 Å, 1 Au at 2.15 Å and 2 Si at 2.45 to 2.49 Å", "spin_on_each_atom": {"HSE06": 0.364, "DD-PBE0": 0.35, "r²SCAN": 0.361, "PBEsol": 0.311, "PBEsol on the mesh": 0.31}, "spin_in_its_sphere_in_HSE06": {"s": 0.048, "p": 0.144, "d": 0.015}, "isotropic_a_MHz": {"HSE06": -425, "DD-PBE0": -404, "r²SCAN": -427, "PBEsol": -363, "PBEsol on the mesh": -383}, "axial_b_MHz": {"HSE06": -50.0, "DD-PBE0": -48.0, "r²SCAN": -48.9, "PBEsol": -42.4, "PBEsol on the mesh": -41.9}, "principal_values_in_HSE06_MHz": [-525, -376, -375], "axis_of_b_in_HSE06": "-0.64 0.76 -0.16"}, {"nucleus": "¹³C", "count": 1, "place_Å": "1.17 0.54 2.65", "from_the_nearest_atom_with_the_most_spin_Å": 1.83, "neighbours": "4 Si at 1.83 to 1.90 Å", "spin_on_each_atom": {"HSE06": 0.045, "DD-PBE0": 0.045, "r²SCAN": 0.045, "PBEsol": 0.044, "PBEsol on the mesh": 0.044}, "spin_in_its_sphere_in_HSE06": {"s": 0.005, "p": 0.018}, "isotropic_a_MHz": {"HSE06": 30.8, "DD-PBE0": 30.3, "r²SCAN": 36.1, "PBEsol": 29.6, "PBEsol on the mesh": 22.8}, "core's_part_of_a_in_HSE06_MHz": -3.21, "axial_b_MHz": {"HSE06": 4.23, "DD-PBE0": 4.14, "r²SCAN": 4.27, "PBEsol": 3.75, "PBEsol on the mesh": 3.96}, "principal_values_in_HSE06_MHz": [39.3, 26.8, 26.4], "axis_of_b_in_HSE06": "0.63 -0.49 -0.60"}, {"nucleus": "¹³C", "count": 1, "place_Å": "2.83 1.50 -0.06", "from_the_nearest_atom_with_the_most_spin_Å": 1.79, "neighbours": "4 Si at 1.79 to 1.90 Å", "spin_on_each_atom": {"HSE06": 0.048, "DD-PBE0": 0.048, "r²SCAN": 0.048, "PBEsol": 0.046, "PBEsol on the mesh": 0.045}, "spin_in_its_sphere_in_HSE06": {"s": 0.005, "p": 0.022}, "isotropic_a_MHz": {"HSE06": 29.2, "DD-PBE0": 28.1, "r²SCAN": 34.0, "PBEsol": 25.5, "PBEsol on the mesh": 21.0}, "core's_part_of_a_in_HSE06_MHz": -4.11, "axial_b_MHz": {"HSE06": 4.92, "DD-PBE0": 4.83, "r²SCAN": 5.02, "PBEsol": 4.44, "PBEsol on the mesh": 4.51}, "principal_values_in_HSE06_MHz": [39.0, 24.4, 24.1], "axis_of_b_in_HSE06": "0.05 0.87 -0.49"}, {"nucleus": "¹³C", "count": 1, "place_Å": "1.14 -1.65 -0.15", "from_the_nearest_atom_with_the_most_spin_Å": 2.43, "neighbours": "3 Si at 1.81 to 1.90 Å and 1 Au at 2.01 Å", "spin_on_each_atom": {"HSE06": 0.072, "DD-PBE0": 0.071, "r²SCAN": 0.072, "PBEsol": 0.07, "PBEsol on the mesh": 0.073}, "spin_in_its_sphere_in_HSE06": {"s": 0.004, "p": 0.038}, "isotropic_a_MHz": {"r²SCAN": 29.7, "PBEsol": 17.9, "PBEsol on the mesh": 24.4}, "core's_part_of_a_in_HSE06_MHz": -7.69, "axial_b_MHz": {"HSE06": 7.36, "DD-PBE0": 7.34, "r²SCAN": 7.65, "PBEsol": 6.98, "PBEsol on the mesh": 7.16}, "principal_values_in_HSE06_MHz": [38.5, 16.7, 16.1], "axis_of_b_in_HSE06": "0.53 0.67 0.52"}, {"nucleus": "¹³C", "count": 1, "place_Å": "4.21 0.52 2.49", "from_the_nearest_atom_with_the_most_spin_Å": 2.78, "neighbours": "4 Si at 1.88 to 1.91 Å", "spin_on_each_atom": {"HSE06": 0.036, "DD-PBE0": 0.036, "r²SCAN": 0.036, "PBEsol": 0.036, "PBEsol on the mesh": 0.034}, "spin_in_its_sphere_in_HSE06": {"s": 0.003, "p": 0.012}, "isotropic_a_MHz": {"HSE06": 18.4, "DD-PBE0": 17.4, "r²SCAN": 22.4, "PBEsol": 14.7, "PBEsol on the mesh": 18.2}, "core's_part_of_a_in_HSE06_MHz": -2.18, "axial_b_MHz": {"HSE06": 2.96, "DD-PBE0": 2.92, "r²SCAN": 3.07, "PBEsol": 2.79, "PBEsol on the mesh": 2.66}, "principal_values_in_HSE06_MHz": [24.3, 15.6, 15.3], "axis_of_b_in_HSE06": "0.74 0.33 0.59"}, {"nucleus": "²⁹Si", "count": 1, "place_Å": "4.30 0.51 0.58", "from_the_nearest_atom_with_the_most_spin_Å": 2.45, "neighbours": "4 C at 1.85 to 1.91 Å and 1 Si at 2.45 Å", "spin_on_each_atom": {"HSE06": 0.036, "DD-PBE0": 0.036, "r²SCAN": 0.034, "PBEsol": 0.035, "PBEsol on the mesh": 0.035}, "spin_in_its_sphere_in_HSE06": {"s": 0.002, "p": -0.002, "d": 0.012}, "isotropic_a_MHz": {"PBEsol on the mesh": -31.2}, "axial_b_MHz": {"HSE06": -0.24, "DD-PBE0": -0.35, "r²SCAN": 0.02, "PBEsol": -0.67, "PBEsol on the mesh": -0.64}, "principal_values_in_HSE06_MHz": [-23.7, -23.2, -22.8], "axis_of_b_in_HSE06": "0.96 0.26 -0.09"}, {"nucleus": "²⁹Si", "count": 1, "place_Å": "2.70 -2.17 0.62", "from_the_nearest_atom_with_the_most_spin_Å": 2.69, "neighbours": "4 C at 1.81 to 1.90 Å", "spin_on_each_atom": {"HSE06": 0.044, "DD-PBE0": 0.043, "r²SCAN": 0.041, "PBEsol": 0.042, "PBEsol on the mesh": 0.041}, "spin_in_its_sphere_in_HSE06": {"s": 0.002, "p": -0.001, "d": 0.012}, "isotropic_a_MHz": {"HSE06": -20.8, "r²SCAN": -17.4, "PBEsol": -24.9, "PBEsol on the mesh": -26.0}, "axial_b_MHz": {"HSE06": -0.74, "DD-PBE0": -0.82, "r²SCAN": -0.52, "PBEsol": -1.08, "PBEsol on the mesh": -0.92}, "principal_values_in_HSE06_MHz": [-22.3, -20.2, -19.9], "axis_of_b_in_HSE06": "0.09 0.86 0.50"}], "agreement_between_methods": {"about": "Each is against HSE06. The overlap is 1 − Σ|s − s′|/Σ(|s| + |s′|) over all atoms, and is 1 where their spins are the same. The counts and the mean are over the shells above that have a principal value of 5 MHz or more in HSE06, and the mean is of the changes' sizes, in the principal value whose axis lies nearest to that of HSE06's largest.", "DD-PBE0": {"overlap_of_the_atoms'_spins": 0.98, "shells_with_the_same_sign_of_a": "7 of 7", "same_strongest_shell": true, "mean_change_in_the_largest_principal_value_percent": 4}, "r²SCAN": {"overlap_of_the_atoms'_spins": 0.99, "shells_with_the_same_sign_of_a": "7 of 7", "same_strongest_shell": true, "mean_change_in_the_largest_principal_value_percent": 13}, "PBEsol": {"overlap_of_the_atoms'_spins": 0.94, "shells_with_the_same_sign_of_a": "7 of 7", "same_strongest_shell": true, "mean_change_in_the_largest_principal_value_percent": 13}}, "host_crystal": {"space_group": "P6_3mc", "primitive_cell_Å": ["3.0779 0.0000 0.0000", "-1.5390 2.6655 0.0000", "0.0000 0.0000 10.0772"], "supercell_matrix": [[0, 4, 0], [2, -1, -1], [-5, -2, 0]], "nearest_image_Å": 12.3}, "run_times": ["a rough start in PBEsol or PBEsol+U, an HSE06 relaxation, and the couplings in HSE06 and then in the three other methods, and in PBEsol on a mesh, in VASP (161 atoms): 4,408 s on 16 vCPUs (Intel Xeon)."]}